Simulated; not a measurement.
{"formula": "GaAlAs2", "space_group": "I-42d", "property": "point defect", "of": {"defect": "interstitial H"}, "method": {"name": "DD-RSH-CAM supercell at one k-point, with the atoms held where r²SCAN left them after a search in PBEsol, and corrected for its size", "program": "VASP 6.6.1, with our DFT code for the band gap and the permittivities, and pydefect 0.10.1 for the correction", "known_error": "Hydrogen's levels were 0.13 eV from measured ones on average in eight semiconductors."}, "notes": ["Charges from +1 to −1 were calculated, in a supercell of 48 atoms whose images lie 10.6 Å apart. There, at one mean-value k-point, away from Γ, VASP relaxed ten defect structures with PBEsol, and then, with r²SCAN, the best at each charge that the defect held. A relaxation stops, often at its first step in the second functional, once it is predicted to gain under 4 meV more in the first or 8 meV in the second, and that gain is counted. One that runs out of steps may have up to 50 meV left. The size correction (after Kumagai and Oba) uses a static permittivity of 11.7.", "VASP then ran DD-RSH-CAM on four of the defect's structures and on the perfect cell, with the atoms held. Those are the states that were stable in r²SCAN or might become so, and the hybrid hasn't tested any other charge. The valence-band top is the perfect cell's highest level, moved by r²SCAN's step from its k-point to the true top, and the gap of 2.1 eV is DD-RSH-CAM's by our DFT code. DD-RSH-CAM's share of exact exchange falls from 100% at short range to 10% at long range, which is the inverse of the crystal's electronic permittivity, and is half way between at 0.4 Å.", "Only its likeliest places were calculated, so a lower one may have been missed. Only the nearest neighbours are listed, so longer bonds may be left out.", "The remaining notes are on the crystal's structure and ground state.", "The gap in r²SCAN is typically 20 to 30% too narrow, by our tests."], "caution": "Some of these results are doubtful; see the notes after them.", "values": {"host_band_gap_eV": 2.13, "stable_charges": [1, -1], "transition_levels": [{"charges": "+1/-1", "above_valence_band_eV": 0.98, "below_conduction_band_eV": 1.15}]}, "structure": {"cell": {"a": 5.672, "c": 11.349}, "sites": [["Ga", "4a", 0, 0, 0], ["Al", "4b", 0, 0, 0.5], ["As", "8d", 0.2501, 0.25, 0.125]], "relaxed_in": "r²SCAN", "starting_structure": "a calculated one from the Alexandria database"}, "ground_state": {"method": "r²SCAN", "program": "our DFT code", "energy_above_hull_meV_per_atom": 4, "magnetic_order": "none"}, "notes_on_the_results": {"notes": ["As the Fermi level rises through the gap, the defect's charge goes from +1 to −1. (+1/−1) lies 0.98 eV above the valence-band top and 1.15 eV below the conduction-band bottom. It takes more than one electron at once (negative U), and there the charge 0 lies 0.52 eV higher.", "Counting from the valence-band top, the study from r²SCAN's energies, in HSE06's gap of 2.1 eV, has (+1/−1) at 0.80 eV. That puts (+1/−1) 1.28 eV below HSE06's conduction-band bottom.", "At a charge of +1, it has 1 As at 1.51 Å and 1 Al at 1.82 Å. At a charge of −1, it has 2 Al at 1.80 to 1.84 Å.", "Another form of this crystal is 1 meV per atom lower, so this one may be unstable to a distortion that this supercell can't hold."]}, "run_times": {"this_property": ["Our DFT code, r²SCAN DFPT permittivity and Born charges with their ground state (8 atoms, 75 k-points, 7×7×7 k-mesh for the density and further k-points of its own for the field's response): 2.0 min on 4 vCPUs (AMD EPYC).", "Our DFT code, RPA@r²SCAN dielectric matrix at one q-point with its ground state (8 atoms, 4 k-points, 762 empty bands, 150 eV screening cutoff): 14 s on 16 vCPUs (AMD EPYC).", "Our DFT code, DD-RSH-CAM single point (8 atoms, 75 k-points): 30 s on 16 vCPUs (AMD EPYC).", "Our DFT code, DD-RSH-CAM's screened stand-in single point with band energies (8 atoms, 75 k-points, bands at 3 k-points): 57 s on 16 vCPUs (AMD EPYC).", "Our DFT code, r²SCAN single point (8 atoms, 75 k-points): 6 s on 4 vCPUs (AMD EPYC).", "Our DFT code, HSE06 single point with band energies (8 atoms, 75 k-points, bands at 3 k-points): 44 s on 16 vCPUs (AMD EPYC).", "Our DFT code, r²SCAN single point with band energies (8 atoms, 5×5×5 k-mesh, bands at 4 k-points): 7 s on 4 vCPUs (AMD EPYC).", "Our DFT code, r²SCAN DFPT Γ-point phonons, permittivity and Born charges with their ground state (8 atoms, 75 k-points, 7×7×7 k-mesh for the density and further k-points of its own for the field's response): 45 s on 16 vCPUs (AMD EPYC).", "pydefect, finite-size charge corrections, 20 runs: 2 to 3 s each on 4 vCPUs (AMD EPYC), summing to 51 s.", "Its runs, timed or not, include those on the perfect crystal, and the semilocal search for the defect's structures."]}}